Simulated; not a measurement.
{"formula": "Sr2CaSbO6", "space_group": "P2_1/c", "property": "orbital make-up of the electronic states", "method": {"name": "r²SCAN, with Löwdin's projections of the states", "program": "our DFT code", "known_error": "In our tests on 61 crystals, our DFT code and VASP agreed within 0.05 eV on a centre and 1 point on a share nine times in ten, but another choice of orbitals often changes a share by 10 to 60% of itself, and typically moves a centre by 0.1 eV, or by 0.3 for an early metal's d and 0.7 for a metal's p."}, "notes": ["Our DFT code projects the states on free atoms' orbitals, made orthogonal by Löwdin's method, and our own script averages over energy, so counts and shares are approximate.", "A shell's centre is the mean energy of the middle 80% of its filled states, over all its element's atoms, and its marks are the means around their 10% and 90% points. Its count includes its share of the bonds, so a formally empty shell has one too.", "What a shell has below the lowest energy that is counted, as in the 2s bands of N, O and F, is left out, so its count can be short.", "Energies are from the Fermi level, and states are counted down to −12 eV, or −17 for Sb 5s. A shell may have gaps between its marks, so its centre is a mean and needn't be a level. Weight in a distant band can pull a mark far out, and the centre too.", "Densities of states are of both spins, and are converged to about 5%, except beside narrow peaks and in dips. Those at the Fermi level are averaged over about 0.1 eV, so beside a steep edge they take in its tail.", "The rest of the states lies in shells that aren't named, such as most elements' outer s, or in no orbital, as between the atoms. Most metals' empty p shells aren't projected on, so their neighbours' counts and shares take in part of that weight.", "The empty d shells of Sr and Ca are projected on for the shares, and not for the counts.", "The d shells of Sr and Ca are wide enough to take in part of the neighbours' states, so their weight at the Fermi level can be too high.", "These states are calculated without spin–orbit coupling, which would split Sb 5p.", "The remaining notes are on the crystal's structure and ground state.", "r²SCAN can give a metal moments that are too large, or that the real one lacks, and can choose the wrong order."], "caution": "The crystal's structure or ground state is in some doubt; see the notes after the results.", "structure": {"cell": {"a": 5.819, "b": 5.956, "c": 10.132, "beta": 125.3}, "sites": [["Sr", "4e", 0.2603, 0.0445, 0.7474], ["Ca", "2a", 0, 0, 0], ["Sb", "2d", 0.5, 0, 0.5], ["O", "4e", 0.1824, 0.0303, 0.2693], ["O", "4e", 0.2696, 0.6934, 0.0407], ["O", "4e", 0.3607, 0.2321, 0.0503]], "relaxed_in": "r²SCAN", "starting_structure": "a calculated one from the Materials Project"}, "values": {"filled_shells": {"Sb 5s": {"electrons_per_atom": 0.6, "centre_eV": -6.91, "lower_mark_eV": -7.5, "upper_mark_eV": -6.8}, "Sb 5p": {"electrons_per_atom": 1.0, "centre_eV": -3.77, "lower_mark_eV": -4.1, "upper_mark_eV": -3.4}, "O 2p": {"electrons_per_atom": 5.2, "centre_eV": -1.56, "lower_mark_eV": -3.9, "upper_mark_eV": -0.4}}, "states_at_the_fermi_level_per_eV_per_atom": 0.44, "mean_states_per_eV_per_atom_in_ranges_from_the_fermi_level": {"−1.5 to 0 eV": 1.25, "−0.3 to 0 eV": 0.56, "0 to 0.3 eV": 0.33, "0 to 1.5 eV": 0.066}, "shares_at_the_fermi_level_percent": {"O 2p": 95, "Sr 4d": 2, "Ca 3d": 1, "the rest": 2}, "states_at_the_fermi_level_per_eV_per_atom_of_its_element": {"Sr 4d": 0.05, "Ca 3d": 0.031, "Sb 5s": 0.001, "Sb 5p": 0.003, "O 2p": 0.7}}, "ground_state": {"method": "r²SCAN", "program": "our DFT code", "energy_above_hull_meV_per_atom": 45, "magnetic_order": "ferromagnetic"}, "notes_on_the_results": {"notes": ["Within 1.5 eV of the Fermi level the density of states, per eV and atom and averaged over about 0.1 eV, is highest (1.59) at −0.75 eV. It stays above half of that from −1.58 to −0.28 eV, which reaches beyond those 1.5 eV. Within 1.5 eV of the Fermi level it is lowest (0.000) at the upper end of that range.", "The remaining notes are on the crystal's structure and ground state.", "The crystal's carriers and moments are those of holes in its anions' p bands. A functional without exact exchange spreads such holes too far, and so can a hybrid on the same symmetric structure. A real crystal would probably trap them, on single anions or in bonds between two, and not be a magnetic metal."]}, "run_times": {"this_property": ["Our DFT code, r²SCAN single point with density of states, 2 runs (20 atoms, 180 k-points, 968-point k-mesh for the density of states, spin-polarised): 2.3 to 2.7 min each on 16 vCPUs (AMD EPYC).", "Of these, the runs added for the analysis of the shells (methods run: r²SCAN) used 43 vCPU-minutes.", "Of these, the runs added for the analysis of the Fermi level (methods run: r²SCAN) used 36 vCPU-minutes.", "A calculation may also rest on runs that weren't added for it."]}}